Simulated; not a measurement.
{"formula": "SrCoB", "space_group": "P4/nmm", "property": "one free layer's structure and bands, and the energy to peel it off the crystal", "method": {"name": "r²SCAN+rVV10", "program": "dft", "known_error": "In our tests its exfoliation energies lay within the wide scatter of measurements for three crystals and 35% under the one measurement for a fourth, and of gapless layers only graphene has been compared, whose work function it put 0.3 eV too low."}, "notes": ["The layer's values leave out spin–orbit coupling.", "The layer was relaxed with about 14 Å of vacuum between its images, keeping its symmetry, and wasn't tested for distortions or unstable vibrations. Its cell is converged to about 0.3% by its stress, with any steps made between relaxations in fixed cells.", "The space group and the ground state are the bulk crystal's, as are the sizes of the errors in the later notes, though their warnings about the method hold for the layer too.", "The remaining notes are on the crystal's structure and ground state.", "r²SCAN puts the magnetic metals Cr, Fe and Co too low in energy beside many of their compounds, so one that has been made can seem unstable, most of all where that element is among its competing phases."], "caution": "Some of these results are doubtful; see the notes after them.", "structure": {"free_layer": {"layer_group_in_its_standard_setting": "p4/nmm", "cell": {"a": 3.604, "b": 3.604, "gamma": 90.0}, "columns": ["element", "x", "y", "height_Å"], "atoms": [["Sr", 0.5, 0.5, -2.487], ["Sr", 0.0, 0.0, 2.487], ["Co", 0.0, 0.5, 0.0], ["Co", 0.5, 0.0, 0.0], ["B", 0.0, 0.0, -0.827], ["B", 0.5, 0.5, 0.827]], "relaxed_in": "r²SCAN+rVV10"}, "bulk_crystal": {"origin_choice": 2, "cell": {"a": 3.618, "c": 8.784}, "sites": [["Sr", "2c", 0.25, 0.25, 0.2866], ["Co", "2a", 0.75, 0.25, 0], ["B", "2c", 0.25, 0.25, 0.9104]], "relaxed_in": "r²SCAN+rVV10", "starting_structure": "a calculated one, made by putting other elements into a structure from the Materials Project or the Crystallography Open Database and relaxing it with the learned potential PET-OMat"}}, "values": {"exfoliation_energy_meV_per_Å2": 71.1, "exfoliation_energy_meV_per_atom": 155, "layer_band_gap_eV": 0.0, "layer_states_at_fermi_level_per_eV_per_atom": 0.51, "layer_work_function_eV": 3.4, "layer_magnetic_order": "none", "layer_thickness_between_outermost_nuclei_Å": 4.97, "layer_strain_when_freed_percent": -0.4, "layer_spacing_in_the_crystal_Å": 8.78, "shortest_contact_between_layers_Å": 4.54}, "ground_state": {"method": "r²SCAN+rVV10", "program": "dft", "energy_above_hull_meV_per_atom": 14, "magnetic_order": "none"}, "notes_on_the_results": {"notes": ["Those differ slightly, which adds to the error of any difference between the runs, and can by itself fail a check.", "The shortest contact between the crystal's layers is Sr–Sr, which may be partly a chemical bond, unlike those in the van der Waals crystals of our tests."]}, "run_times": {"this_property": ["r²SCAN+rVV10 single point (6 atoms, 1,800 k-points): 21 s on 4 vCPUs (AMD EPYC).", "r²SCAN+rVV10 single point (6 atoms, 1,800 k-points): 14 s on 16 vCPUs (AMD EPYC).", "r²SCAN+rVV10 single point, 4 runs (6 atoms, 225 k-points, cell with vacuum): from 16 s to 2.0 min (spin-polarised) on 4 vCPUs (AMD EPYC), summing to 3.9 min.", "r²SCAN+rVV10 relaxation in a fixed cell, 4 runs (6 atoms, 225 k-points, cell with vacuum): from 20 s (5 steps) to 1.9 min (spin-polarised, 5 steps) on 16 vCPUs (AMD EPYC), summing to 4.1 min.", "r²SCAN+rVV10 single point with band energies (6 atoms, 225 k-points, bands at 124 k-points, cell with vacuum): 10 s on 16 vCPUs (AMD EPYC).", "Together these used 89 vCPU-minutes."]}}